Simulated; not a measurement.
{"formula": "Rb2AgAs3Se6", "space_group": "P2_1/c", "property": "point defect", "of": {"defect": "As vacancy", "site": ["As", "4e", 0.3898, 0.1613, 0.5065]}, "method": {"name": "HSE06 supercell at one k-point, with the atoms held where r²SCAN+rVV10 left them after a search in PBEsol, and corrected for its size", "program": "VASP 6.6.1, with our DFT code for the band gap and the permittivities, and pydefect 0.10.1 for the correction"}, "notes": ["Charges from +1 to −3 were calculated, in a supercell of 96 atoms whose images lie 14.9 Å apart. There, at one mean-value k-point, away from Γ, VASP relaxed 31 defect structures with PBEsol, and then, with r²SCAN+rVV10, the best at each charge that the defect held. A relaxation stops, often at its first step in the second functional, once it is predicted to gain under 4 meV more in the first or 8 meV in the second, and that gain is counted. One that runs out of steps may have up to 50 meV left. The size correction (after Kumagai and Oba) uses a static permittivity of 8.1 to 10.9 by axis. Of three sites it is on the one that is lowest at a charge of −3, by 0.38 and 0.68 eV in PBEsol. Its other charges were started only there, and on another site its levels may differ.", "VASP then ran HSE06 on six of the defect's structures and on the perfect cell, with the atoms held. Those are the states that were stable in r²SCAN or might become so, and the hybrid hasn't tested any other charge. The valence-band top is the perfect cell's highest level, moved by r²SCAN's step from its k-point to the true top, and the gap of 2.1 eV is HSE06's by our DFT code.", "At a charge of −1 or above, the vacancy's holes can bond the anions around it in many ways. So further starting structures brought those anions together, or moved one towards the empty site. The most promising new structures, if any, were also relaxed in r²SCAN+rVV10, and count where it finds them clearly lower. A still lower one isn't ruled out.", "Only the nearest neighbours are listed, so longer bonds may be left out.", "The remaining notes are on the crystal's structure and ground state.", "r²SCAN+rVV10 puts Cu's and Ag's filled d levels too high, so such a compound's gap is typically 0.6 to 1.1 eV too narrow, and can close."], "values": {"host_band_gap_eV": 2.14, "stable_charges": [1, -1, -3], "transition_levels": [{"charges": "+1/-1", "above_valence_band_eV": 0.98, "below_conduction_band_eV": 1.16}, {"charges": "-1/-3", "above_valence_band_eV": 1.59, "below_conduction_band_eV": 0.55}]}, "structure": {"cell": {"a": 12.712, "b": 7.702, "c": 18.233, "beta": 128.44}, "sites": [["Rb", "4e", 0.0799, 0.1105, 0.2328], ["Rb", "4e", 0.2763, 0.6299, 0.6104], ["Ag", "4e", 0.0285, 0.0057, 0.425], ["As", "4e", 0.2811, 0.0905, 0.6541], ["As", "4e", 0.3399, 0.5442, 0.3684], ["As", "4e", 0.3898, 0.1613, 0.5065], ["Se", "4e", 0.0858, 0.2358, 0.0505], ["Se", "4e", 0.1578, 0.6783, 0.231], ["Se", "4e", 0.2241, 0.1051, 0.9182], ["Se", "4e", 0.2531, 0.5832, 0.9567], ["Se", "4e", 0.3855, 0.2113, 0.8086], ["Se", "4e", 0.4567, 0.2354, 0.6606]], "relaxed_in": "r²SCAN+rVV10", "starting_structure": "a measured one from the Crystallography Open Database"}, "ground_state": {"method": "r²SCAN+rVV10", "program": "our DFT code", "energy_above_hull_meV_per_atom": 0, "magnetic_order": "none"}, "notes_on_the_results": {"notes": ["As the Fermi level rises through the gap, the defect's charge goes from +1 to −1, then −3. (+1/−1) lies 0.98 eV above the valence-band top and 1.16 eV below the conduction-band bottom. It takes more than one electron at once (negative U), and there the charge 0 lies 0.21 eV higher. (−1/−3) lies 1.59 eV above the valence-band top and 0.55 eV below the conduction-band bottom. It takes more than one electron at once (negative U), and there the charge −2 lies 0.25 eV higher.", "Counting from the valence-band top, the study from r²SCAN+rVV10's energies, in the same gap, has (+1/−1) at 0.86 eV; (−1/−3) at 1.41 eV.", "At a charge of −3, one As atom nearby moves 1.0 Å towards the site, and then has 3 Se at 2.40 to 2.49 Å. At a charge of −1, its 3 nearest Se (at first 2.33 to 2.46 Å away) move by up to 0.2 Å outwards and 0.6 Å inwards, and two Se have formed a bond of 2.38 Å. At a charge of +1, one Se atom nearby moves 2.0 Å, into the empty site, and then has 2 Se at 2.34 Å."], "on_the_method": {"known_error": "This sort of defect wasn't checked systematically, but donors' levels deeper than 0.1 eV were 0.3 eV from measured ones on average, and anion vacancies' 0.5 eV."}}, "run_times": {"this_property": ["Our DFT code, r²SCAN single point, 2 runs (48 atoms): 16 s (12 k-points) and 36 s (32 k-points) on 16 vCPUs (Intel Xeon).", "Our DFT code, r²SCAN single point with band energies, 4 runs (48 atoms): from 36 s (18 k-points, bands at 4 k-points) to 1.9 min (12 k-points, bands at 43 k-points) on 16 vCPUs, summing to 4.4 min.", "Our DFT code, HSE06 single point with band energies (48 atoms, 4 k-points, bands at 3 k-points): 3.0 h on 32 vCPUs (Intel Xeon).", "Our DFT code, r²SCAN DFPT Γ-point phonons, permittivity and Born charges with their ground state (48 atoms, 12 k-points, further k-points of its own for the field's response): 9.8 min on 16 vCPUs (Intel Xeon).", "pydefect, finite-size charge corrections, 42 runs: 2 to 6 s each on 4 vCPUs, summing to 2.2 min.", "Its runs, timed or not, include those on the perfect crystal, and the semilocal search for the defect's structures."]}}